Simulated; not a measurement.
{"formula": "Rb2AgRhBr6", "space_group": "P-3m1", "property": "band gap", "method": {"name": "HSE06, without phonons or spin–orbit coupling, but for the values that name the coupling", "program": "dft", "known_error": "In our tests on 13 compounds of Ru, Rh or Os without moments, to which it gave under 2.3 eV, HSE06's gap was always wider than the measured one, by 0.35 eV on average."}, "values": {"band_gap_eV": 2.2, "gap_type": "indirect", "valence_top_at": "M", "conduction_bottom_at": "L", "least_direct_gap_eV": 2.28, "least_direct_gap_at": "M", "band_gap_with_spin_orbit_eV": 2.19}, "structure": {"cell": {"a": 7.283, "c": 6.659}, "sites": [["Rb", "2d", "1/3", "2/3", 0.28], ["Ag", "1a", 0, 0, 0], ["Rh", "1b", 0, 0, 0.5], ["Br", "6i", 0.1643, 0.8357, 0.714]], "relaxed_in": "r²SCAN+rVV10", "starting_structure": "a calculated one, made by putting other elements into a structure from the Materials Project or the Crystallography Open Database and relaxing it with the learned potential PET-OMat"}, "ground_state": {"method": "r²SCAN+rVV10", "program": "dft", "energy_above_hull_meV_per_atom": 19, "band_gap_eV": 1.2, "magnetic_order": "none"}, "notes_on_the_results": {"notes": ["The gap with spin–orbit coupling is HSE06's, less the 0.01 eV that the coupling takes from the gap in r²SCAN on this structure."]}, "run_times": {"this_property": ["HSE06 single point with band energies (10 atoms, 4×4×4 k-mesh, bands at 2 k-points): 29 s on 16 vCPUs (Intel Xeon).", "r²SCAN single point, 2 runs (10 atoms): 15 s (48 k-points) and 20 s (150 k-points) on 4 vCPUs (Intel Xeon).", "r²SCAN single point with band energies, 2 runs (10 atoms, 48 k-points): 11 s (bands at 21 k-points) and 21 s (bands at 41 k-points) on 4 vCPUs (Intel Xeon).", "r²SCAN+SOC single point with band energies (10 atoms, 48 k-points, with a search for the band edges over many further k-points): 11 s on 16 vCPUs (Intel Xeon).", "Together these used 15 vCPU-minutes.", "Of these, the runs added for a study of the band edges with spin–orbit coupling (methods run: r²SCAN, r²SCAN+SOC) used 7.4 vCPU-minutes.", "A calculation may also rest on runs that weren't added for it."]}}